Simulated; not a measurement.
{"formula": "Ni3OF5", "space_group": "P2/m", "property": "relaxed structure and formation energy", "method": {"name": "r²SCAN+U (U = 2.4 eV on Ni)", "program": "dft", "known_error": "On oxides and halides with a U in our tests, it missed measured formation enthalpies by 0.03 eV per atom and volumes by 1% on average. Its competing phases and elements may have used any of our builds. Put on one zero, their energies agreed within 0.13 meV per atom in nine of ten, but about one magnetic run in fifty ended in another state."}, "notes": ["A learned potential took the relaxation's first steps, and DFT finished it. No distortion of lower symmetry was looked for, except any that an order of spins or orbitals brings, so the crystal may be unstable against one.", "The hull is built from a list of measured and predicted phases of these elements, in the same method. Most of those were relaxed by a learned potential and then loosely by DFT, which in a few left the potential's cell as it was.", "The energies of the metals with a U, and of O₂, F₂ and Cl₂, each have a shift that is fitted to measured formation enthalpies.", "In our tests on fluorides of Cr and Co, the method favoured the metal's higher valence by about 0.2 eV per metal atom, which bears on the energy above the hull.", "A label such as Ni1 counts that element's sites, in the structure's order.", "The formation energy is relative to Ni's fitted energy, O₂'s fitted energy and F₂'s fitted energy.", "The relaxed crystal is itself among the listed phases, one from the Materials Project.", "In our tests on five chlorides and bromides, the gap in r²SCAN with a U was up to 1.5 eV too narrow. We have tested no fluoride, whose gap may be several eV too narrow.", "r²SCAN+U can choose the wrong magnetic order, or give one to a crystal that really has none."], "values": {"formation_energy_eV_per_atom": -1.994, "energy_above_hull_meV_per_atom": 69, "band_gap_eV": 0.95, "gap_is_direct": false, "least_direct_gap_eV": 1.63, "density_g_per_cm3": 4.81, "volume_Å3_per_atom": 11.02, "magnetic_order": "ferrimagnetic", "kind_of_order_is_decided_in_this_method": true, "net_moment_μB_per_formula_unit": 3.0, "dimensions_of_bonding": 3, "is_polar": false, "nearest_neighbours_Å": {"Ni–O": 1.9, "Ni–F": 1.99}, "neighbours": {"Ni1 and Ni2": "6 F at 1.99 to 2.01 Å [NiF₆ octahedron, angles 81 to 99°]", "Ni3": "1 O at 1.90 Å and 5 F (3 at 2.01 and 2 at 2.02 Å) [NiOF₅ octahedron, angles 81 to 99°]", "Ni4": "2 O at 1.95 Å and 4 F (1 at 2.01, 1 at 2.02 and 2 at 2.04 Å) [NiO₂F₄ octahedron, angles 80 to 103°]", "O": "3 Ni (1 at 1.90 and 2 at 1.95 Å)", "F1, F2, F3, F4 and F5": "3 Ni at 1.99 to 2.04 Å"}, "shortest_distances_of_other_pairs_Å": {"Ni–Ni": 3.05}, "lowest_mixture_of_other_formulas": [{"formula": "NiF2", "space_group": "P4_2/mnm", "share_of_atoms": 0.833, "formation_energy_eV_per_atom": -2.309, "structure_is_from": "the Materials Project"}, {"formula": "Ni7O8", "space_group": "Fm-3m", "share_of_atoms": 0.119, "formation_energy_eV_per_atom": -1.166, "structure_is_from": "our own calculations"}, {"formula": "O2", "share_of_atoms": 0.048}], "energy_above_that_mixture_meV_per_atom": 69}, "structure": {"cell": {"a": 4.651, "b": 3.053, "c": 13.975, "beta": 91.11}, "sites": [["Ni", "1a", 0, 0, 0], ["Ni", "1h", 0.5, 0.5, 0.5], ["Ni", "2m", 0.0089, 0, 0.6692], ["Ni", "2n", 0.4853, 0.5, 0.8287], ["O", "2m", 0.2993, 0, 0.7671], ["F", "2m", 0.3005, 0, 0.1036], ["F", "2m", 0.3031, 0, 0.4321], ["F", "2n", 0.1941, 0.5, 0.5987], ["F", "2n", 0.2003, 0.5, 0.9353], ["F", "2n", 0.2013, 0.5, 0.2694]], "relaxed_in": "r²SCAN+U (U = 2.4 eV on Ni)", "before_relaxation": {"source": "a calculated one from the Alexandria database", "space_group": "P2/m", "cell": {"a": 4.699, "b": 3.093, "c": 14.118, "beta": 91.02}, "sites": [["Ni", "1a", 0, 0, 0], ["Ni", "1h", 0.5, 0.5, 0.5], ["Ni", "2m", 0.0087, 0, 0.6687], ["Ni", "2n", 0.4878, 0.5, 0.8293], ["O", "2m", 0.3009, 0, 0.7671], ["F", "2m", 0.3012, 0, 0.1035], ["F", "2m", 0.3045, 0, 0.4324], ["F", "2n", 0.1936, 0.5, 0.5989], ["F", "2n", 0.1987, 0.5, 0.9352], ["F", "2n", 0.2, 0.5, 0.2694]]}}, "notes_on_the_results": {"notes": ["Through their 6 F, Ni1 and Ni2 each share edges with 2 Ni, and corners with 8 Ni (Ni–F–Ni 131 to 132°). Through its 1 O and 5 F, Ni3 shares edges with 2 Ni, and corners with 8 Ni (Ni–O/F–Ni 128 to 131°). Through its 2 O and 4 F, Ni4 shares edges with 2 Ni, and corners with 8 Ni (Ni–O/F–Ni 128 to 132°).", "Another structure of this formula, one from the Materials Project in space group Amm2, lies 1 meV per atom below the crystal, which counts as a tie, and has nearly the same volume.", "Occupations of the d shells' natural orbitals, out of 1 for each spin, with U = 2.4 eV on Ni: Ni1, majority 1.00 × 4, 0.99 and minority 1.00 × 3, 0.11, 0.10; Ni2, majority 1.00 × 5 and minority 1.00 × 3, 0.10 × 2; Ni3, majority 1.00 × 5 and minority 1.00 × 2, 0.91, 0.15, 0.10; Ni4, majority 1.00 × 5 and minority 1.00, 0.94 × 2, 0.16, 0.12.", "The band gap runs from the top of the valence bands at Γ in the majority spin to the bottom of the conduction bands at the zone-boundary point k = (0.5, 0, −0.5) in the other. The least direct gap within one spin lies at the zone-boundary point k = (0.5, 0, −0.5). Here k is in the reciprocal axes of the conventional cell."]}, "run_times": {"relaxation_and_ground_state": ["The learned potential PET-OMat, first guess at the structure, which DFT may not use (18 atoms): 8 s on 4 vCPUs (AMD EPYC).", "r²SCAN+U single point, 24 runs (18 atoms): from 8 s (48 k-points, spin-polarised, light settings) to 27 s (70 k-points, spin-polarised, light settings) on 4 vCPUs, summing to 6.4 min.", "r²SCAN+U single point, 29 runs (spin-polarised): from 6 s (36 atoms, 24 k-points, light settings) to 59 s (36 atoms, 96 k-points) on 16 vCPUs, summing to 7.9 min.", "r²SCAN+U relaxation, 4 runs (spin-polarised): from 13 s (18 atoms, 100 k-points, 5 steps) to 45 s (36 atoms, 96 k-points, 4 steps) on 16 vCPUs, summing to 99 s.", "r²SCAN+U single point with band energies, 2 runs (18 atoms, 192 k-points, spin-polarised): 18 s (bands at 10 k-points) and 32 s (bands at 191 k-points) on 16 vCPUs.", "Together these used 3.2 vCPU-hours."]}}